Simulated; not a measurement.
{"reaction": "[Ge(OH)₆]²⁻ + C₂H₄O₃ ⇌ [Ge(C₂H₂O₃)(OH)₄]²⁻ + 2 H₂O", "what": "Exchange of hydroxide, oxide or water for C₂H₄O₃, to give Ge(IV) with 1 × glycolate, at a net charge of −2", "ligand": {"name": "glycolate", "as_a_neutral_molecule": "C₂H₄O₃", "SMILES_without_its_movable_protons,_and_with_its_donors_numbered": "[O-:1]CC([O-:2])=[O:3]"}, "about": "An equilibrium in water at 25 °C and infinite dilution, of the sort that decides what wet etches, cleans and polishes dissolve and keep in solution. A complex here has one central atom, and is given in its lowest form found, with whatever number of bound waters that has. Ions and ligands are crossed to fill series, so many of these species would really precipitate, polymerise or react further, or form too slowly to be seen, and none of that is considered.", "series": ["Exchange of hydroxide, oxide or water for C₂H₄O₃, to give M(IV) with 1 × glycolate, at a net charge of −2", "Exchange of hydroxide, oxide or water for L, with a charge of 0, to give Ge(IV) with 1 × L, at a net charge of −2", "Exchange of hydroxide, oxide or water for C₂H₄O₃, to give Ge(IV) with n × glycolate, at a net charge of −2", "Exchange of hydroxide, oxide or water for C₂H₄O₃, to give Ge(IV) with 1 × glycolate, at a net charge of q"], "method": {"solvent": "There are two models of the water, both inside a continuum. The fuller one gives each solute 12 explicit outer waters, beyond any that are bound to its centre. The other has no outer waters. The continuum has no hydrogen bonds, and hydrates small or highly charged ions too weakly, so without outer waters a reaction that neutralises charge is often too favourable by many powers of ten.", "structures": "The learned potential OrbMol-v2, with a cheap continuum and corrections from DFT, searched the number of bound waters, the donors, the protons' places, the shape and the conformation. The lowest forms were then relaxed in B3LYP-D4 by PySCF, in C-PCM water with SMD's radii, with def2-SVP on H to F, def2-TZVP on heavier atoms (less the main groups' f functions), and diffuse functions on N, chalcogens and halogens. They were ranked by their free energy in ωB97M-V, the main method, less 8 kJ/mol for each bound water, which is our estimate of its gain from outer waters. The lowest was given outer waters, as were any close second and any likely form with one or two more bound waters, which may last only among outer ones. The lowest of those was then taken, by that method and the potential's vibrations, or by DFT's own where those were in doubt. It's used in every method. The model with no outer waters uses the form from which that cluster was begun, which needn't be its own lowest. Except under its clusters, a species is described below as it is with no outer waters.", "outer_waters": "The learned potential searched about 250 arrangements of the outer waters on that form, and B3LYP-D4 relaxed the whole of the likeliest cluster in which the solute keeps its protons and ligands. Its vibrations are from one-sided differences of DFT's forces, less the potential's estimate of their anharmonic error. A solute X has the chemical potential of X(H₂O)₁₂, less that of (H₂O)₁₂ at a twelfth of the liquid's concentration. One minimum so stands for the liquid's many arrangements. Bound waters may come off as it relaxes, which leaves more than 12 outer ones, and those further ones are subtracted at water's own chemical potential. The solute's conformation isn't searched again among the waters, so it may keep an inner hydrogen bond that they would really open. A free ligand, or an ion with only water's ligands, usually has the mean of two or three independent searches. Any CCSD(T) value with outer waters is ωB97M-V's, plus what CCSD(T) changes in the reaction without them, in which each proton is for this counted as H₃O⁺ less H₂O. There is none if a species has another form among the waters.", "free_energies": "All methods share the terms for nuclear motion: a rigid rotor with B3LYP-D4's unscaled harmonic vibrations, from differences of its forces, with Grimme's free-rotor entropy for modes under about 100 cm⁻¹. Small imaginary wavenumbers, which waters' nearly free turns often give, count as real. The terms include the spin's multiplicity and the symmetry number, which for a complex and its clusters is that of its donors on the nearest ideal polyhedron, halved if it's chiral and its ligand isn't. A linear complex has the whole molecule's, if that is larger. Other forms, conformers and orbital degeneracy aren't counted. Solutes are at 1 mol/L, and water is the pure liquid.", "energies": "Final energies are single points by PySCF, in the def2-TZVPD basis with density fitting, in SMD's continuum of water at 25 °C, with SMD18's radii for Br and I and at least 2 Å for each metal. Elements past Kr have def2's scalar-relativistic core potentials, and there is no other relativity, no spin–orbit coupling and no counterpoise correction. The second continuum is C-PCM, with 1.2 times the van der Waals radii (1.32 Å for H, and at least 2.4 Å for metals) and no surface tensions. The values in a vacuum are on the same structures. There most ions with two or more negative charges don't bind their last electrons, which only the basis holds in. CCSD(T) is a composite estimate of its basis limit in a vacuum, with ωB97M-V's solvation energy added: Hartree–Fock in quadruple zeta, MP2's correlation extrapolated from triple and quadruple zeta (both by PySCF), and Psi4's DLPNO-CCSD(T) less its local MP2 in triple zeta, with its normal cut-offs, but for a tight one on pairs and looser ones on triples. The bases are jun-cc-pV(n+d)Z for H, B to F and Al to Cl, cc-pwCVnZ for the d block, and aug-cc-pwCVnZ less its highest diffuse shell for the heavier p block, with core potentials from Cu on. The d block's outer cores and the heavier p block's d shells are correlated, and other cores are frozen. On 14 small reactions of ours, the local approximation was 0.014 eV (0.6% of their mean size) from canonical CCSD(T) on average, and at most 0.04 eV (3%), and bound every complex a little too weakly.", "water": "With outer waters, a water molecule's chemical potential is the step from (H₂O)₁₂ to (H₂O)₁₃, by the means of about 16 searches of each. Without them, it's that of one molecule in the continuum, at 55.34 mol/L.", "properties": "Charges, spins and Wiberg's bond orders are of ωB97M-V's orbitals in SMD, in intrinsic atomic orbitals that are built on the free atoms' Hartree–Fock orbitals. The frontier levels are that calculation's too, where the lowest empty one is often a diffuse state, and the dipole is about the centre of mass.", "tests": "Of 464 species that were searched again with twice the starts, 13 came out over 14 kJ/mol lower with outer waters, which is 2.5 powers of ten in a constant, and 13 as much higher. The largest fall was 25 kJ/mol. Of 925 searches of outer waters on ions that had several, 1 ended over 25 kJ/mol above their middle one, or the lower of two. Such a stray is left out, but wouldn't be noticed in a complex with a ligand, which nearly always has only one. In 189 reactions with no outer waters, ωB97M-V/def2-QZVPPD was 2.9 kJ/mol from the main method on average (4.2% of their free energies' mean size). In 189 reactions with no outer waters, ωB97M-V by Psi4 was 0.9 kJ/mol from the main method on average (1.3% of their free energies' mean size).", "runs": "The runs below include those on rival forms, whose warnings needn't apply to the forms that are used."}, "results": [{"model": "with 12 outer waters", "equation": "[Ge(OH)₆]²⁻ + C₂H₄O₃ ⇌ [Ge(C₂H₂O₃)(OH)₄]²⁻ + 2 H₂O", "known_error": "We found too few measured constants of this sort to check it. As a rough guide, this is the check of our binding constants. Against 553 binding constants that were measured, or follow from measured constants, ωB97M-V's values with 12 outer waters were 2.5 powers of ten off on average (50% of their mean size), with a mean error of +1.8.", "scatter": "Independent searches of one solute's outer waters scatter by about 6 kJ/mol, which here is a standard deviation of about 1.3 in the value.", "log₁₀ K of exchange": {"ωB97M-V": 11.8, "PBE0-D3(BJ)": 11.6, "r²SCAN-D4": 9.9, "CCSD(T)": 12.6}, "agreement": "The 4 methods agree in sign, and span 2.7, or 23% of ωB97M-V's value. They share the structures and the model of the water, whose errors aren't in that spread."}, {"model": "with no outer waters", "equation": "[Ge(OH)₆]²⁻ + C₂H₄O₃ ⇌ [Ge(C₂H₂O₃)(OH)₄]²⁻ + 2 H₂O", "known_error": "We found too few measured constants of this sort to check it. As a rough guide, this is the check of our binding constants. Against 553 binding constants that were measured, or follow from measured constants, ωB97M-V's values with no outer waters were 9.3 powers of ten off on average (185% of their mean size), with a mean error of +9.3.", "log₁₀ K of exchange": {"ωB97M-V": 15.6, "PBE0-D3(BJ)": 15.8, "r²SCAN-D4": 15.2, "LC-ωPBE-D3(BJ)": 16.3, "CCSD(T)": 16.3}, "agreement": "The 5 methods agree in sign, and span 1.1, or 7% of ωB97M-V's value. They share the structures and the model of the water, whose errors aren't in that spread.", "in_another_continuum": {"ωB97M-V in C-PCM": 17.8}}], "free_energy's_parts_kJ_per_mol": {"ωB97M-V energy in a vacuum": -147.5, "ωB97M-V SMD solvation": 81.4, "B3LYP-D4 nuclear motion, with spin and symmetry": -22.8, "total with no outer waters": -88.9, "ωB97M-V change to the model with outer waters": 21.3, "total with 12 outer waters": -67.6}, "species": [{"species": "[Ge(OH)₆]²⁻", "spin": "singlet", "coordination_number": 6, "shape": "octahedral", "bonds_to_the_centre": [{"donor": "OH", "B3LYP-D4_lengths_Å": [1.923, 1.923, 1.924, 1.924, 1.924, 1.924], "ωB97M-V_bond_orders": [0.54, 0.54, 0.54, 0.54, 0.54, 0.54]}], "ωB97M-V_charges_e": {"Ge": 1.64, "OH, on average": -0.61}, "most_positive_proton": {"on": "O", "ωB97M-V_charge_e": 0.369, "B3LYP-D4_bond_length_Å": 0.968}, "ωB97M-V_levels_eV": {"highest filled": -9.726, "lowest empty": 0.835}, "ωB97M-V_dipole_D": 0.03, "ωB97M-V_SMD_solvation_energy_kJ_per_mol": -951.3, "CCSD_T1_diagnostic": 0.0153, "B3LYP-D4_zero_point_energy_kJ_per_mol": 206.8, "B3LYP-D4_symmetric_stretch_of_the_bonds_to_the_centre_cm⁻¹": 544, "symmetry_number": 24, "searched": {"relaxations by the learned potential": 264, "constitutions ranked by DFT": 7, "forms that DFT began to relax": 6}, "its_clusters_with_outer_waters": [{"hydrogen_bonds_given_to_the_outer_waters": 4, "hydrogen_bonds_taken_from_them": 10, "ωB97M-V_charge_on_them_e": -0.78, "B3LYP-D4_bonds_to_the_centre_Å": {"OH": [1.905, 1.908, 1.915, 1.922, 1.926, 1.935]}, "ωB97M-V_chemical_potential_less_that_with_no_outer_waters_kJ_per_mol": -42.0}, {"hydrogen_bonds_given_to_the_outer_waters": 4, "hydrogen_bonds_taken_from_them": 10, "ωB97M-V_charge_on_them_e": -0.8, "B3LYP-D4_bonds_to_the_centre_Å": {"OH": [1.906, 1.907, 1.912, 1.922, 1.925, 1.933]}, "ωB97M-V_chemical_potential_less_that_with_no_outer_waters_kJ_per_mol": -44.6}, {"hydrogen_bonds_given_to_the_outer_waters": 2, "hydrogen_bonds_taken_from_them": 10, "ωB97M-V_charge_on_them_e": -0.8, "B3LYP-D4_bonds_to_the_centre_Å": {"OH": [1.903, 1.911, 1.911, 1.919, 1.929, 1.93]}, "ωB97M-V_chemical_potential_less_that_with_no_outer_waters_kJ_per_mol": -47.6}]}, {"species": "C₂H₄O₃", "spin": "singlet", "the_ligands'_movable_protons_are_on": {"alcohol O": 1, "carboxyl O": 1}, "most_positive_proton": {"on": "O", "ωB97M-V_charge_e": 0.424, "B3LYP-D4_bond_length_Å": 0.982}, "ωB97M-V_most_negative_donor's_charge_e": -0.62, "ωB97M-V_levels_eV": {"highest filled": -10.455, "lowest empty": 0.948}, "ωB97M-V_dipole_D": 5.84, "ωB97M-V_SMD_solvation_energy_kJ_per_mol": -55.4, "CCSD_T1_diagnostic": 0.0144, "B3LYP-D4_zero_point_energy_kJ_per_mol": 174.5, "symmetry_number": 1, "searched": {"relaxations by the learned potential": 132, "constitutions ranked by DFT": 1, "forms that DFT began to relax": 4}, "its_clusters_with_outer_waters": [{"hydrogen_bonds_given_to_the_outer_waters": 2, "hydrogen_bonds_taken_from_them": 3, "ωB97M-V_charge_on_them_e": 0.04, "ωB97M-V_chemical_potential_less_that_with_no_outer_waters_kJ_per_mol": 9.9}, {"hydrogen_bonds_given_to_the_outer_waters": 2, "hydrogen_bonds_taken_from_them": 3, "ωB97M-V_charge_on_them_e": 0.03, "ωB97M-V_chemical_potential_less_that_with_no_outer_waters_kJ_per_mol": 11.9}, {"hydrogen_bonds_given_to_the_outer_waters": 2, "hydrogen_bonds_taken_from_them": 4, "ωB97M-V_charge_on_them_e": 0.0, "ωB97M-V_chemical_potential_less_that_with_no_outer_waters_kJ_per_mol": 14.1}]}, {"species": "[Ge(C₂H₂O₃)(OH)₄]²⁻", "spin": "singlet", "coordination_number": 6, "shape": "octahedral", "opposite_each_other": ["OH and OH", "OH and alcohol O of C₂H₂O₃", "OH and carboxyl O of C₂H₂O₃"], "bonds_to_the_centre": [{"donor": "alcohol O of C₂H₂O₃", "B3LYP-D4_lengths_Å": [1.91], "ωB97M-V_bond_orders": [0.54]}, {"donor": "carboxyl O of C₂H₂O₃", "B3LYP-D4_lengths_Å": [2.06], "ωB97M-V_bond_orders": [0.36]}, {"donor": "OH", "B3LYP-D4_lengths_Å": [1.879, 1.891, 1.899, 1.906], "ωB97M-V_bond_orders": [0.59, 0.58, 0.57, 0.56]}], "ωB97M-V_charges_e": {"Ge": 1.64, "C₂H₂O₃": -1.32, "OH, on average": -0.58}, "most_positive_proton": {"on": "O", "ωB97M-V_charge_e": 0.381, "B3LYP-D4_bond_length_Å": 0.968}, "ωB97M-V_levels_eV": {"highest filled": -9.348, "lowest empty": 0.897}, "ωB97M-V_dipole_D": 4.13, "ωB97M-V_SMD_solvation_energy_kJ_per_mol": -863.7, "CCSD_T1_diagnostic": 0.0154, "B3LYP-D4_zero_point_energy_kJ_per_mol": 255.7, "symmetry_number": 1, "searched": {"relaxations by the learned potential": 176, "constitutions ranked by DFT": 19, "forms that DFT began to relax": 9}, "other_forms": [{"form": "[Ge(C₂H₂O₃)(OH)₄]²⁻", "spin": "singlet", "shape": "trigonal bipyramidal", "donors": {"alcohol O of C₂H₂O₃": 1, "OH": 4}, "free_energy_above_it_with_no_outer_waters_kJ_per_mol": {"ωB97M-V": 15.8, "PBE0-D3(BJ)": 9.1, "r²SCAN-D4": 14.0, "LC-ωPBE-D3(BJ)": 12.1}}], "B3LYP-D4_harmonic_wavenumbers_cm⁻¹": "24 79 92 162 185 202 213 228 232 268 274 280 288 308 315 351 438 499 524 528 556 566 578 741 842 857 867 887 933 1020 1133 1242 1337 1393 1439 1637 2975 3015 3806 3809 3809 3811", "B3LYP-D4_atoms_Å": "Ge 0.000 0.000 0.000; O -0.934 1.647 -0.254; C -1.519 1.834 -1.506; C -1.166 0.718 -2.486; O -1.562 0.757 -3.665; O -0.454 -0.231 -1.996; H -2.627 1.867 -1.449; H -1.199 2.788 -1.970; O 0.184 0.307 1.844; O 1.606 0.905 -0.457; O -1.612 -0.968 0.311; O 0.977 -1.615 -0.113; H 1.023 0.765 1.994; H 2.314 0.249 -0.522; H -1.790 -0.948 1.262; H 0.360 -2.338 0.071", "its_clusters_with_outer_waters": [{"hydrogen_bonds_given_to_the_outer_waters": 4, "hydrogen_bonds_taken_from_them": 11, "ωB97M-V_charge_on_them_e": -0.73, "B3LYP-D4_bonds_to_the_centre_Å": {"alcohol O of C₂H₂O₃": [1.927], "carboxyl O of C₂H₂O₃": [2.05], "OH": [1.878, 1.88, 1.881, 1.901]}, "ωB97M-V_chemical_potential_less_that_with_no_outer_waters_kJ_per_mol": -29.5}], "the_first_cluster's_B3LYP-D4_atoms_Å": "Ge 0.000 0.000 0.000; O -0.980 1.658 -0.068; C -1.587 1.967 -1.295; C -1.442 0.826 -2.290; O -1.943 0.916 -3.431; O -0.791 -0.192 -1.882; H -2.668 2.159 -1.168; H -1.144 2.868 -1.754; O 0.616 0.361 1.741; O 1.488 0.883 -0.788; O -1.479 -0.934 0.688; O 0.878 -1.634 -0.292; H 1.452 0.857 1.710; H 2.027 0.258 -1.305; H -2.069 -0.339 1.179; H 0.290 -2.393 -0.126; O 2.677 2.532 1.036; H 1.866 3.062 1.198; H 2.393 1.934 0.302; O -3.377 3.155 -4.153; H -2.862 2.353 -3.898; H -3.672 2.979 -5.059; O 0.898 -3.790 2.862; H 0.873 -4.461 3.560; H 0.711 -2.922 3.311; O 0.400 -1.325 3.828; H 0.511 -0.723 3.043; H 1.068 -1.030 4.465; O 2.630 -1.451 -2.307; H 1.980 -1.679 -1.593; H 3.487 -1.746 -1.965; O 2.934 -2.526 1.302; H 2.402 -3.079 1.907; H 2.247 -2.124 0.718; O 1.502 3.154 -2.276; H 1.451 2.325 -1.733; H 2.190 3.680 -1.844; O -2.908 1.517 1.852; H -2.350 1.667 2.641; H -2.256 1.648 1.120; O 0.118 3.724 1.332; H -0.272 3.014 0.760; H -0.106 3.416 2.230; O -1.059 -3.596 0.832; H -1.337 -2.649 0.908; H -0.427 -3.732 1.571; O -1.430 -1.161 -5.170; H -1.626 -0.420 -4.547; H -1.922 -0.941 -5.975; O -0.671 1.993 3.503; H -0.400 1.744 4.399; H -0.211 1.354 2.898"}], "run_times": ["a search by a learned potential (OrbMol-v2, with a cheap continuum), with single points by B3LYP-D4 in C-PCM water in PySCF, 3 runs (3 to 13 atoms): 18 to 113 s each on 8 vCPUs (AMD EPYC).", "relaxation of the likeliest forms by B3LYP-D4 in C-PCM water, in PySCF, 2 runs (13 to 19 atoms): 127 to 601 s each on 8 vCPUs (AMD EPYC, Intel Xeon).", "a search by a learned potential (OrbMol-v2, with a cheap continuum), with single points and forces by B3LYP-D4 in C-PCM water in PySCF, 2 runs (13 to 19 atoms): 103 to 505 s each on 8 vCPUs (AMD EPYC, Intel Xeon).", "relaxation of the likeliest forms by B3LYP-D4 in C-PCM water, in PySCF, 2 runs (3 to 9 atoms): 17 to 101 s each on 4 vCPUs (AMD EPYC).", "vibrations by B3LYP-D4 in C-PCM water, in PySCF, 2 runs (3 to 9 atoms): 5 to 74 s each on 4 vCPUs (AMD EPYC).", "def2-TZVPD single points in PySCF, in four functionals in SMD water, and in ωB97M-V also in C-PCM and a vacuum, 13 runs (3 to 16 atoms): 11 to 393 s each on 4 vCPUs (AMD EPYC, Intel Xeon).", "vibrations by B3LYP-D4 in C-PCM water, in PySCF, 3 runs (13 to 16 atoms): 119 to 301 s each on 16 vCPUs (Intel Xeon).", "a search of outer waters by a learned potential (OrbMol-v2, with a cheap continuum), 7 runs (45 to 52 atoms): 697 to 1,044 s each on 32 vCPUs (AMD EPYC).", "relaxation with outer waters by B3LYP-D4 in C-PCM water, in PySCF, 7 runs (45 to 52 atoms): 409 to 916 s each on 16 vCPUs (AMD EPYC, Intel Xeon).", "vibrations with outer waters by B3LYP-D4 in C-PCM water, in PySCF, 11 runs (45 to 52 atoms): 1,299 to 2,739 s each on 32 vCPUs (AMD EPYC, Intel Xeon).", "def2-TZVPD single points in PySCF, in three functionals in SMD water, 6 runs (45 to 49 atoms): 509 to 946 s each on 16 vCPUs (AMD EPYC, Intel Xeon).", "def2-TZVPD single points in PySCF, in three functionals in SMD water (52 atoms): 734 s on 32 vCPUs (AMD EPYC)."]}